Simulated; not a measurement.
{"series": "NH₂ on the dangling bonds in a stack of SiO₂ on strained Si₀.₇₅Ge₀.₂₅(110)", "what_changes": "the site", "about": "These values are gathered from the members' own records, and the series may have further members that aren't given here. A pair of members is compared in the methods that have both. The methods disagree on it if two put it in opposite orders, each by more than any stated margin, and it's otherwise too close to tell if one is within that margin. Signs are counted likewise. A percentage is null where the mean size is within the margin. Agreement between methods doesn't show that they're right.", "quantities": [{"quantity": "the binding energy against the free atoms or radicals, in eV, with the Fermi level at mid-gap in Si₀.₇₅Ge₀.₂₅", "methods_and_checks": ["Plane-wave PAW DFT, with waves that fade out about a cutoff of 510 eV and end at 561, the one k-point (¼, ¼, ¼) and 0.01 eV of Gaussian smearing. The meta-GGA r²SCAN and the screened hybrid HSE06 each relaxed all the atoms, at a fixed lattice. The learned potential PET-MAD proposed the forms. Each defect is in its lowest held charge, and a group such as OH is whole unless a note says otherwise. A layer's band edges are calculated apart, in the same functional on a k-mesh, and lined up by the potential at its inner atoms. They are the bulk material's, and lack a thin layer's confinement, though a monolayer's are those of the lone sheet. A crystal's have r²SCAN's shift from spin–orbit coupling, which nothing else has, and a glass's lie in the tails of its bands. Against 10 measured activation energies of H₂'s reaction with dangling bonds and of the H's loss, with zero-point terms, HSE06 was 0.35 eV off on average (16% of their size). That missed our marks, but beat predicting no change between like cases. The others' mean misses were: HISS 0.36 eV (17%), r²SCAN 0.39 eV (18%). At the Si and Ge of a channel, its barriers counted from H₂ in the gas were on average 0.33 eV too low (21%), and its energies to free an H atom 0.48 eV too high (18%). Some of the measured barriers count from H₂ dissolved in the oxide, which could move that first error by 0.1 eV (6%) either way. Those are all in Si, SiGe, SiC or SiO₂, and no other material's, passivant's or step's energy was checked. r²SCAN's anharmonic X–H stretches were on average 2.6% from 12 measured ones, some of them on free surfaces. That failed our check, as it did no better between like cases than predicting no change. Against 10 measured levels of dangling bonds at Si and SiC under SiO₂, HSE06 was 0.58 eV off on average (28% of the gap). That failed our check, as it did no better between like cases than predicting no change. On Si its +1/0 levels were on average 0.31 eV too low (28%), and its 0/−1 levels 0.13 eV too high (12%). On SiC those of a C adatom over a second-layer C, which may not be the measured centre, were 2.01 eV too high (62%). Against 46 measured levels of main-group defects in bulk crystals, placed in the middle of such stacks' channels, HSE06 gave a value for 43, and was 0.13 eV off on average (7% of the gap). That missed our marks, but beat predicting no change between like cases. Against 24 measured levels of transition metals placed likewise, HSE06 was 0.18 eV off on average (13% of the gap). That passed our check. Against 9 measured levels in insulators, which are less surely assigned, HSE06 gave a value for 7, and was 0.54 eV off on average (8% of the insulator's calculated gap), mostly too low. That missed our marks, but beat predicting no change between like cases. Against 36 measured valence offsets at insulators, HSE06 was 0.73 eV off on average (36% of their size), mostly too low. That missed our marks, but beat predicting no change between like cases. HSE06's isotropic hyperfine couplings were a median of 22% from 9 measured ones. That missed our marks, but beat predicting no change between like cases."], "members": [{"member": "a dangling bond on Si, backed by three O, at H127, 4.3 Å into the amorphous SiO₂ from interface 2, strained Si₀.₇₅Ge₀.₂₅(110) under SiO₂", "note": "At mid-gap HSE06 has the charge +1 when bare, and 0 with the passivant. The stack was built round an H atom at this site, so a larger passivant may have less room than one that was there as the insulator grew. Bare: In r²SCAN the search found a lower electronic state for charge −1, whose energy is given without a relaxation of its own.", "HSE06": 4.8, "HISS": 4.88, "r²SCAN": 4.93}, {"member": "a dangling bond on Si, backed by three Si (a centre of the Pb family), at H124, 0.8 Å into the Si₀.₇₅Ge₀.₂₅ from interface 2, strained Si₀.₇₅Ge₀.₂₅(110) under SiO₂", "note": "The stack was built round an H atom at this site, so a larger passivant may have less room than one that was there as the insulator grew.", "HSE06": 3.24, "HISS": 3.38, "r²SCAN": 3.28}, {"member": "a dangling bond on Si, backed by two O and one Si, at H123, 1.4 Å into the amorphous SiO₂ from interface 1, strained Si₀.₇₅Ge₀.₂₅(110) under SiO₂", "note": "The stack was built round an H atom at this site, so a larger passivant may have less room than one that was there as the insulator grew.", "HSE06": 4.32, "HISS": 4.46, "r²SCAN": 4.4}], "agreement": {"margin": 0.05, "all methods": {"on_each_member's_sign": {"agree": 3, "disagree": 0}, "on_each_pair's_order": {"agree": 3, "disagree": 0}}, "HISS against HSE06": {"on_each_member's_sign": {"agree": 3, "disagree": 0}, "on_each_pair's_order": {"agree": 3, "disagree": 0}, "mean_difference": 0.12, "mean_absolute_difference_as_percent_of_the_mean_size": 2.9, "mean_absolute_difference_in_changes_between_members_as_percent_of_their_mean_size": 3.8}, "r²SCAN against HSE06": {"on_each_member's_sign": {"agree": 3, "disagree": 0}, "on_each_pair's_order": {"agree": 3, "disagree": 0}, "mean_difference": 0.0833, "mean_absolute_difference_as_percent_of_the_mean_size": 2.0, "mean_absolute_difference_in_changes_between_members_as_percent_of_their_mean_size": 5.8}}}, {"quantity": "the energy that passivation takes up, in eV, with atoms exchanged with their elements and the Fermi level at mid-gap in Si₀.₇₅Ge₀.₂₅", "methods_and_checks": ["Plane-wave PAW DFT, with waves that fade out about a cutoff of 510 eV and end at 561, the one k-point (¼, ¼, ¼) and 0.01 eV of Gaussian smearing. The meta-GGA r²SCAN and the screened hybrid HSE06 each relaxed all the atoms, at a fixed lattice. The learned potential PET-MAD proposed the forms. Each defect is in its lowest held charge, and a group such as OH is whole unless a note says otherwise. A layer's band edges are calculated apart, in the same functional on a k-mesh, and lined up by the potential at its inner atoms. They are the bulk material's, and lack a thin layer's confinement, though a monolayer's are those of the lone sheet. A crystal's have r²SCAN's shift from spin–orbit coupling, which nothing else has, and a glass's lie in the tails of its bands. Against 10 measured activation energies of H₂'s reaction with dangling bonds and of the H's loss, with zero-point terms, HSE06 was 0.35 eV off on average (16% of their size). That missed our marks, but beat predicting no change between like cases. The others' mean misses were: HISS 0.36 eV (17%), r²SCAN 0.39 eV (18%). At the Si and Ge of a channel, its barriers counted from H₂ in the gas were on average 0.33 eV too low (21%), and its energies to free an H atom 0.48 eV too high (18%). Some of the measured barriers count from H₂ dissolved in the oxide, which could move that first error by 0.1 eV (6%) either way. Those are all in Si, SiGe, SiC or SiO₂, and no other material's, passivant's or step's energy was checked. r²SCAN's anharmonic X–H stretches were on average 2.6% from 12 measured ones, some of them on free surfaces. That failed our check, as it did no better between like cases than predicting no change. Against 10 measured levels of dangling bonds at Si and SiC under SiO₂, HSE06 was 0.58 eV off on average (28% of the gap). That failed our check, as it did no better between like cases than predicting no change. On Si its +1/0 levels were on average 0.31 eV too low (28%), and its 0/−1 levels 0.13 eV too high (12%). On SiC those of a C adatom over a second-layer C, which may not be the measured centre, were 2.01 eV too high (62%). Against 46 measured levels of main-group defects in bulk crystals, placed in the middle of such stacks' channels, HSE06 gave a value for 43, and was 0.13 eV off on average (7% of the gap). That missed our marks, but beat predicting no change between like cases. Against 24 measured levels of transition metals placed likewise, HSE06 was 0.18 eV off on average (13% of the gap). That passed our check. Against 9 measured levels in insulators, which are less surely assigned, HSE06 gave a value for 7, and was 0.54 eV off on average (8% of the insulator's calculated gap), mostly too low. That missed our marks, but beat predicting no change between like cases. Against 36 measured valence offsets at insulators, HSE06 was 0.73 eV off on average (36% of their size), mostly too low. That missed our marks, but beat predicting no change between like cases. HSE06's isotropic hyperfine couplings were a median of 22% from 9 measured ones. That missed our marks, but beat predicting no change between like cases."], "members": [{"member": "a dangling bond on Si, backed by three O, at H127, 4.3 Å into the amorphous SiO₂ from interface 2, strained Si₀.₇₅Ge₀.₂₅(110) under SiO₂", "note": "At mid-gap HSE06 has the charge +1 when bare, and 0 with the passivant. The stack was built round an H atom at this site, so a larger passivant may have less room than one that was there as the insulator grew. Bare: In r²SCAN the search found a lower electronic state for charge −1, whose energy is given without a relaxation of its own.", "HSE06": -3.32, "HISS": -3.53, "r²SCAN": -3.45}, {"member": "a dangling bond on Si, backed by three Si (a centre of the Pb family), at H124, 0.8 Å into the Si₀.₇₅Ge₀.₂₅ from interface 2, strained Si₀.₇₅Ge₀.₂₅(110) under SiO₂", "note": "The stack was built round an H atom at this site, so a larger passivant may have less room than one that was there as the insulator grew.", "HSE06": -1.76, "HISS": -2.02, "r²SCAN": -1.8}, {"member": "a dangling bond on Si, backed by two O and one Si, at H123, 1.4 Å into the amorphous SiO₂ from interface 1, strained Si₀.₇₅Ge₀.₂₅(110) under SiO₂", "note": "The stack was built round an H atom at this site, so a larger passivant may have less room than one that was there as the insulator grew.", "HSE06": -2.84, "HISS": -3.11, "r²SCAN": -2.91}], "agreement": {"margin": 0.05, "all methods": {"on_each_member's_sign": {"agree": 3, "disagree": 0}, "on_each_pair's_order": {"agree": 3, "disagree": 0}}, "HISS against HSE06": {"on_each_member's_sign": {"agree": 3, "disagree": 0}, "on_each_pair's_order": {"agree": 3, "disagree": 0}, "mean_difference": -0.247, "mean_absolute_difference_as_percent_of_the_mean_size": 9.3, "mean_absolute_difference_in_changes_between_members_as_percent_of_their_mean_size": 3.8}, "r²SCAN against HSE06": {"on_each_member's_sign": {"agree": 3, "disagree": 0}, "on_each_pair's_order": {"agree": 3, "disagree": 0}, "mean_difference": -0.08, "mean_absolute_difference_as_percent_of_the_mean_size": 3.0, "mean_absolute_difference_in_changes_between_members_as_percent_of_their_mean_size": 5.8}}}]}